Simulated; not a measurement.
{"material": "Pd₂Al with Bi on 2 of 8 Al sites", "family": "alloyed compounds of solder joints and wire bonds", "design": {"compound": "Pd2Al", "pad_additive": "none", "pad_percent": 50, "solder_additive": "Bi", "solder_percent": 30}, "formula": "Pd8Al3Bi", "started_from": "a structure of the plain compound from a list of calculated crystals, which a learned potential may have relaxed", "space_group_of_that_start": "Pnma", "method": "r²SCAN, at 0 K, with the cell and atoms relaxed and without spin–orbit coupling", "check_against_measurements": {"summary": "For plain compounds the change of volume passed its check against diffraction, where differences between two missed by 1.6 percentage points (root mean square, 106 crystals), or 2.1 for those of Fe and Co (19). So did an additive's effect on it in alloys without Fe or Co, missing by 0.8 in 10 series. The heat was compared with calorimetry on 52 crystals, and on 11 additions, whose effects it missed by 3.7 kJ for each mole of atoms, against a bar of 2.5, and the energy above rivals is unchecked.", "properties": {"change of volume": {"bar": "missed, with an error in an additive's effect of 1.01 percentage points in alloys with Fe or Co, the only ones that missed, against a bar of 1 and 1.7 for predicting no change", "least_change_taken_as_resolved": "2.2 percentage points"}, "heat of reaction": {"bar": "missed, with an error in a change of 11 kJ for each mole of atoms, against a bar of 8 and 27 for predicting no change", "least_change_taken_as_resolved": "11.1 kJ/mol of atoms"}}}, "warnings": "The compound is in the lowest of the ordered structures that were tried, which isn't always the one that is known, and it may form only when hot or under pressure. Most measured compounds of Cu, Ni, Fe and Co give out more heat than is calculated, so a positive heat needn't mean that one doesn't form. The rivals are the elements and a list of binary compounds, calculated in the same way, with no solid solutions or ternary compounds. Phonons aren't tested.", "volume_change_on_forming_from_the_solid_elements_percent": -9.08, "heat_of_formation_kJ_per_mole_of_atoms": -63.99, "energy_above_its_rivals_kJ_per_mole_of_atoms": 3.29, "rivals_lowest_mixture_by_shares_of_the_atoms": {"Pd2Al": 0.75, "Pd5Bi2": 0.194, "PdBi": 0.056}, "largest_move_of_an_atom_on_relaxing_angstrom": 0.27, "largest_strain_of_the_cells_shape_percent": 2.6, "passes_the_test_of_stability": true, "test_of_stability": "On relaxing, no atom moves by over 0.6 Å and the cell's shape strains by at most 12%. The crystal also lies at most 5 kJ for each mole of atoms above its rivals, or, if the compound without additives already lies above its own rivals, at most 5 kJ more than that.", "volume_cubic_angstrom_per_atom": 15.455, "density_g_per_cm3": 10.219, "structure_before_relaxing": {"cell_angstrom": [[5.5685, 0.0, 0.0], [0.0, 4.1794, 0.0], [0.0, 0.0, 8.0119]], "symbols": ["Al", "Al", "Al", "Bi", "Pd", "Pd", "Pd", "Pd", "Pd", "Pd", "Pd", "Pd"], "fractional_positions": [[0.69968, 0.5, 0.6077], [0.30032, 0.0, 0.3923], [0.19969, 0.5, 0.8923], [0.80032, 0.0, 0.1077], [0.04028, 0.5, 0.21001], [0.95972, 0.0, 0.78999], [0.54028, 0.5, 0.28999], [0.45972, 0.0, 0.71001], [0.16647, 0.5, 0.56549], [0.83353, 0.0, 0.43451], [0.66647, 0.5, 0.93451], [0.33353, 0.0, 0.06549]]}, "structure_after_relaxing": {"cell_angstrom": [[5.6154, 0.0, 0.0768], [-0.0, 4.0767, 0.0], [0.1113, 0.0, 8.103]], "symbols": ["Al", "Al", "Al", "Bi", "Pd", "Pd", "Pd", "Pd", "Pd", "Pd", "Pd", "Pd"], "fractional_positions": [[0.71172, 0.5, 0.60975], [0.29737, 0.0, 0.39292], [0.19439, 0.5, 0.87886], [0.78975, 0.0, 0.11424], [0.08409, 0.5, 0.22253], [0.95267, 0.0, 0.78575], [0.55247, 0.5, 0.3172], [0.45333, 0.0, 0.69875], [0.16695, 0.5, 0.56944], [0.84994, 0.0, 0.45054], [0.63256, 0.5, 0.9128], [0.31474, 0.0, 0.04724]]}, "additives_sites": "One ordered arrangement, the lowest that the learned potential PET-MAD found on relaxing candidates. It also gave the starting volume.", "unused_percentage": "Where the design's additive is \"none\", nothing is added, and the percentage beside it has no effect.", "run_times": ["search of arrangements with the learned potential PET-MAD (24 atoms): 31 s on 16 vCPUs (AMD EPYC).", "r²SCAN relaxation of the cell, 2 runs (12 atoms): 146 to 175 s each on 16 vCPUs (AMD EPYC, Intel Xeon).", "r²SCAN bands in the DFT code (12 atoms): 195 s on 16 vCPUs (Intel Xeon)."]}